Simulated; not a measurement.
{"material": "In(101) on Ta-ended TaN(10−11) (tungsten carbide structure)", "family": "metal films on conducting carbides and nitrides", "design": {"metal": "In(101)", "substrate": "theta-TaN(10-11):Ta"}, "interface": "In(101) on Ta-ended TaN(10−11) (tungsten carbide structure)", "metal_structure": "body-centred tetragonal", "model": "A clean film on a clean face, at 0 K. It is strained to a common cell with at least six of its atoms to a layer, and never to a smaller one or a multiple of that, even where the two lattices match, so it usually meets the face at many different sites. The work of adhesion is the work to part them, or twice the metal's surface energy if that is less. The contact angle follows from it by the Young–Dupré equation.", "method": "r²SCAN+rVV10 with PAW at 450 eV, in the DFT code. The learned potential PET-MAD searched for the face's reconstruction and the film's placing, and DFT relaxed the lowest that it found, with the ceramic's lower half held and the film's outer layers rigid. There is no dipole correction. Each material's crystal and surface energy, and an insulator's band edges, were calculated once beforehand, and aren't among this design's timed runs.", "check_against_measurements": {"summary": "The work of adhesion was compared with published wetting, mostly read at second hand (Samsonov 1980, Xiao 1996, Nicholas 1998, Frage 2002, and others). Nearly all is of liquid drops, whose works were divided by 0.78, the median ratio of the liquids' measured tensions to the calculated surface energies. Only six pairs on these crystals were scored, too few for a verdict. Changes between Ag, Cu, Co and Ni on TiN were 0.89 J/m² off, against 1.68 for predicting none. The one change of substrate was 2.7 J/m² off, against a single doubtful angle for Co on ZrN, so the least change is supported only for a change of metal. On TiN and TiC, Ag, Cu, Co and Sn came out 0.5 to 1.2 J/m² too high. Pairs that reacted in the laboratory or were disputed were left out, though some are allowed here, such as Co on TiC. The angle was not scored, and the height is unchecked. Those six are all on the rock salt structure. Two that were found later, Cu on Mo₂C and Ag on Ti₂SnC, were missed by 0.1 and 0.2 J/m². The second was calculated to wet fully, so its value is just twice silver's surface energy. The other structures are unchecked, as are films of Sb, Bi and compounds.", "properties": {"work of adhesion": {"bar": "missed, with an error in a change of 1.30 J/m² where at most 0.45 was allowed, on 4 independent changes where 8 were needed", "least_change_taken_as_resolved": "1.5 J/m²"}}}, "warnings": ["This face's ending names its highest atoms, or an ionic crystal's highest cation, which needn't make up its whole outer plane."], "work_of_adhesion_J_per_m2": 1.03, "work_to_part_J_per_m2": 2.68, "work_to_part_before_sides_relax_J_per_m2": 2.84, "work_to_part_by_PET_MAD_J_per_m2": 2.23, "given_back_as_sides_relax_J_per_m2": {"film": 0.11, "ceramic": 0.05}, "contact_angle_degrees": 0, "metal_surface_energy_J_per_m2": 0.52, "ceramic_surface_energy_mean_of_both_faces_J_per_m2": 3.71, "first_layer_above_highest_ceramic_atom_angstrom": 2.47, "first_layer_to_nearest_ceramic_atom": {"In–N": {"least_angstrom": 2.9, "mean_angstrom": 3.26, "film_atoms": 6, "film_atoms_near_the_least": 2, "near_means_within_angstrom": 0.35}, "In–Ta": {"least_angstrom": 2.96, "mean_angstrom": 3.01, "film_atoms": 6, "film_atoms_near_the_least": 6, "near_means_within_angstrom": 0.35}}, "in_the_top_angstrom_of_a_cell_of_the_bare_face": "1 Ta and 1 N", "area_angstrom2": 56.2, "film_principal_strains": [0.0267, -0.0391], "angle_as_laid_between_film_shortest_in_plane_bond_and_face_shortest_repeat_degrees": 52.6, "k_mesh": [4, 3, 1], "crystals": ["TaN is indexed in P-6m2, with a = 2.930 Å, c = 2.880 Å, as DFT relaxed it. It started from the Crystallography Open Database's entry 1538016, which PET-MAD relaxed first."], "structure_relaxed_by_PET_MAD": {"cell_angstrom": [[2.019, -5.474, 0.0], [9.261, 2.737, 0.0], [0.0, 0.0, 29.627]], "elements": ["N", "N", "N", "N", "N", "Ta", "Ta", "Ta", "Ta", "Ta", "N", "N", "N", "N", "N", "Ta", "Ta", "Ta", "Ta", "Ta", "N", "N", "N", "N", "N", "Ta", "Ta", "Ta", "Ta", "Ta", "N", "N", "N", "N", "N", "Ta", "Ta", "Ta", "Ta", "Ta", "N", "N", "N", "N", "N", "Ta", "Ta", "Ta", "Ta", "Ta", "In", "In", "In", "In", "In", "In", "In", "In", "In", "In", "In", "In", "In", "In", "In", "In", "In", "In", "In", "In", "In", "In", "In", "In"], "positions_angstrom": [[5.068, -0.37, 5.5], [0.96, -0.37, 5.5], [8.132, -3.107, 5.5], [4.024, -3.107, 5.5], [9.176, -0.37, 5.5], [7.305, -1.223, 5.764], [3.196, -1.223, 5.764], [8.35, 1.514, 5.764], [6.26, -3.96, 5.764], [2.152, -3.96, 5.764], [6.229, -2.38, 7.324], [2.121, -2.38, 7.324], [7.274, 0.358, 7.324], [3.166, 0.358, 7.324], [10.338, -2.38, 7.324], [5.213, -0.423, 7.636], [1.105, -0.423, 7.636], [8.277, -3.16, 7.636], [4.169, -3.16, 7.636], [9.322, -0.423, 7.636], [4.214, -1.608, 9.235], [9.367, 1.129, 9.235], [5.259, 1.129, 9.235], [3.169, -4.346, 9.235], [8.322, -1.608, 9.235], [6.275, -2.394, 9.548], [2.167, -2.395, 9.553], [7.321, 0.344, 9.55], [3.211, 0.34, 9.55], [10.384, -2.395, 9.552], [6.319, -0.843, 11.141], [2.214, -0.849, 11.158], [7.363, 1.895, 11.145], [5.276, -3.585, 11.144], [10.429, -0.844, 11.149], [4.26, -1.629, 11.471], [9.411, 1.113, 11.48], [5.3, 1.109, 11.461], [3.22, -4.367, 11.474], [8.36, -1.622, 11.47], [4.331, -0.086, 12.944], [0.237, -0.091, 12.963], [7.379, -2.817, 12.943], [3.301, -2.838, 12.956], [8.44, -0.077, 12.961], [6.358, -0.841, 13.38], [2.266, -0.885, 13.409], [7.379, 1.899, 13.381], [5.337, -3.601, 13.376], [10.463, -0.884, 13.376], [7.997, -4.519, 15.773], [6.97, -7.344, 15.788], [11.078, -3.011, 15.79], [10.395, -6.874, 15.655], [4.755, -4.884, 15.969], [13.189, -5.266, 15.972], [5.3, -1.837, 18.71], [4.711, -5.033, 18.833], [8.301, -0.803, 18.564], [7.777, -4.037, 18.651], [11.413, -0.002, 18.826], [10.825, -3.152, 18.742], [6.129, -4.399, 21.427], [5.595, -7.592, 21.427], [9.216, -3.486, 21.427], [8.682, -6.68, 21.427], [12.303, -2.574, 21.427], [11.769, -5.767, 21.427], [7.271, -2.853, 24.127], [6.737, -6.046, 24.127], [10.358, -1.94, 24.127], [9.824, -5.134, 24.127], [4.184, -3.765, 24.127], [12.911, -4.221, 24.127]]}, "structure_relaxed_by_DFT": {"cell_angstrom": [[2.019, -5.474, 0.0], [9.261, 2.737, 0.0], [0.0, 0.0, 29.627]], "elements": ["N", "N", "N", "N", "N", "Ta", "Ta", "Ta", "Ta", "Ta", "N", "N", "N", "N", "N", "Ta", "Ta", "Ta", "Ta", "Ta", "N", "N", "N", "N", "N", "Ta", "Ta", "Ta", "Ta", "Ta", "N", "N", "N", "N", "N", "Ta", "Ta", "Ta", "Ta", "Ta", "N", "N", "N", "N", "N", "Ta", "Ta", "Ta", "Ta", "Ta", "In", "In", "In", "In", "In", "In", "In", "In", "In", "In", "In", "In", "In", "In", "In", "In", "In", "In", "In", "In", "In", "In", "In", "In"], "positions_angstrom": [[5.068, -0.37, 5.5], [0.96, -0.37, 5.5], [8.132, -3.107, 5.5], [4.024, -3.107, 5.5], [9.176, -0.37, 5.5], [7.305, -1.223, 5.764], [3.196, -1.223, 5.764], [8.35, 1.514, 5.764], [6.26, -3.96, 5.764], [2.152, -3.96, 5.764], [6.229, -2.38, 7.324], [2.121, -2.38, 7.324], [7.274, 0.358, 7.324], [3.166, 0.358, 7.324], [10.338, -2.38, 7.324], [5.213, -0.423, 7.636], [1.105, -0.423, 7.636], [8.277, -3.16, 7.636], [4.169, -3.16, 7.636], [9.322, -0.423, 7.636], [4.214, -1.608, 9.235], [9.367, 1.129, 9.235], [5.259, 1.129, 9.235], [3.169, -4.346, 9.235], [8.322, -1.608, 9.235], [6.273, -2.394, 9.543], [2.163, -2.396, 9.549], [7.318, 0.344, 9.546], [3.208, 0.341, 9.545], [10.381, -2.395, 9.55], [6.319, -0.842, 11.138], [2.214, -0.85, 11.152], [7.364, 1.894, 11.147], [5.276, -3.585, 11.138], [10.429, -0.845, 11.152], [4.26, -1.628, 11.453], [9.409, 1.113, 11.476], [5.3, 1.109, 11.454], [3.216, -4.366, 11.467], [8.36, -1.622, 11.461], [4.329, -0.093, 12.938], [0.236, -0.089, 12.963], [7.375, -2.816, 12.934], [3.308, -2.835, 12.953], [8.434, -0.077, 12.957], [6.355, -0.855, 13.37], [2.284, -0.88, 13.38], [7.378, 1.895, 13.377], [5.332, -3.595, 13.354], [10.464, -0.879, 13.365], [7.973, -4.532, 15.789], [6.995, -7.354, 15.798], [11.109, -3.022, 15.831], [10.444, -6.891, 15.697], [4.797, -4.894, 15.974], [13.245, -5.248, 15.998], [5.233, -1.8, 18.771], [4.669, -5.014, 18.87], [8.274, -0.845, 18.654], [7.736, -4.037, 18.711], [11.395, -0.013, 18.881], [10.803, -3.186, 18.824], [6.137, -4.38, 21.564], [5.603, -7.573, 21.564], [9.224, -3.468, 21.564], [8.69, -6.661, 21.564], [12.311, -2.555, 21.564], [11.777, -5.748, 21.564], [7.279, -2.834, 24.264], [6.745, -6.028, 24.264], [10.366, -1.922, 24.264], [9.832, -5.115, 24.264], [4.192, -3.746, 24.264], [12.919, -4.203, 24.264]]}, "work_of_adhesion_is_capped": "The calculated work to part is larger than the metal's own work of cohesion, so the work of adhesion is the latter. The work to part is the interface's, and a margin of under about 0.1 J/m² doesn't settle which would break first.", "run_times": ["search of a film's placings with PET-MAD (74 atoms): 74 s on 16 vCPUs (AMD EPYC).", "r²SCAN+rVV10 relaxation of a slab, 5 runs (24 to 74 atoms): 29 to 207 s each on 16 vCPUs (AMD EPYC, Intel Xeon)."]}